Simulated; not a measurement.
{"formula": "V3Fe5", "space_group": "Im-3m", "property": "optical response and colour of a metal", "method": {"name": "r²SCAN", "program": "dft", "known_error": "In our tests on 21 metals, its reflectance near 633 nm missed the measured one by 4 percentage points in the median, but by 19 to 28 in copper, TiN and AuAl₂, and in an earlier test by 38 in VN."}, "notes": ["The spectrum is that of independent particles, without local fields or spin–orbit coupling. The free electrons' damping isn't calculated, but taken as 0.1 eV. The transitions between bands are smeared by 0.1 eV, and their lifetimes, which would smooth peaks and dips, are left out.", "A reflectance is a flat surface's at normal incidence, and the colour is that of its mirror reflection in daylight. They and ε are means over polarisations. The film is free-standing and has that mean ε, and the sunlight is AM1.5G. The sphere is far smaller than the wavelength, and a value for a range is a mean over photon energy. The dip is the lowest clear local minimum from 390 to 750 nm, and its place is only rough.", "These are the figures of the magnetic order that is given, and can change much with that order. The plasma energy and colour can be far off if the moments are false.", "The lowest plasmon is taken as the first energy at which ε₁ rises through zero with an ε₂ under 2, or under 5 if that zero is sharp. The strongest peak of energy loss can lie far higher.", "The remaining notes are on the crystal's structure and ground state.", "r²SCAN puts the magnetic metals Cr, Fe and Co too low in energy beside many of their compounds, so one that has been made can seem unstable, most of all where that element is among its competing phases.", "r²SCAN can give a metal moments that are too large, or that the real one lacks, and can choose the wrong order."], "caution": "The crystal's structure or ground state is in some doubt; see the notes after the results.", "structure": {"cell": {"a": 5.799}, "sites": [["V", "6b", 0, 0.5, 0.5], ["Fe", "2a", 0, 0, 0], ["Fe", "8c", 0.25, 0.25, 0.25]], "relaxed_in": "r²SCAN", "starting_structure": "a calculated one from the Alexandria database"}, "values": {"unscreened_plasma_energy_of_free_electrons_eV": 4.65, "lowest_plasmon_eV": 7.11, "interband_onset_eV": null, "reflectance_percent": {"450 nm": 52, "550 nm": 51, "633 nm": 52, "650 nm": 53}, "permittivity_at_633_nm": {"ε1": 2.1, "ε2": 20}, "dip_in_reflectance": {"wavelength_nm": 510, "reflectance_percent": 50}, "interband_ε2": {"0.5 eV": 38, "0.75 eV": 39, "1 eV": 33, "1.25 eV": 42, "1.5 eV": 32, "2 eV": 20, "3 eV": 27, "5 eV": 7.4}, "colour_CIELAB": {"L*": 77, "a*": 2, "b*": -1, "C*": 2}, "sunlight_absorbed_by_an_opaque_piece_percent": 41, "daylight_through_a_10_nm_film_percent": 21, "absorption_of_a_small_sphere_in_water_um2_per_um3": {"400 to 700 nm": 10, "700 to 1350 nm": 4.4}, "mean_interband_ε2_from_800_to_2500_nm": 37}, "ground_state": {"method": "r²SCAN", "program": "dft", "energy_above_hull_meV_per_atom": 61, "magnetic_order": "ferrimagnetic"}, "notes_on_the_results": {"notes": ["The mean ε₁ first rises through zero at 0.96 eV, but with an ε₂ of 36 that is too damped to count as a plasmon. The lowest zero that is sharp, or has little loss, is the plasmon at 7.11 eV.", "Up to 8 eV, the mean ε₂ of the transitions between bands has local peaks of 27 at 3.0 eV and 7.0 at 7.4 eV. It is already over 1 at 0.3 eV, the lowest energy that is looked at, so no onset is given. A clear window, in which it stays under 1 just above the plasmon, is looked for only where the plasmon lies under 5 eV.", "The absorption of a small sphere of it in water has no strong, clear peak between 0.5 and 5 eV, but rises to 47 μm² per μm³ by 5 eV. The sphere's plasmon needs ε₁ near −3.5 and a small ε₂.", "The remaining notes are on the crystal's structure and ground state.", "Another structure of this formula, one from Alexandria in space group Cmmm, lies 14 meV per atom below the crystal."]}, "run_times": {"this_property": ["r²SCAN single point with independent-particle optics (8 atoms, 10×10×10 k-mesh, 139 bands, k·p interpolation between the k-points, spin-polarised): 2.8 min on 4 vCPUs (Intel Xeon)."]}}